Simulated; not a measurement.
{"formula": "MoTe2", "space_group": "P6_3/mmc", "property": "a dopant's or impurity's charge states, levels and formation energy", "of": {"defect": "interstitial F"}, "series": ["Guests between the atoms in MoTe2 (P6_3/mmc)", "F between the atoms in different crystals"], "results": {"r²SCAN+rVV10": {"method": {"name": "r²SCAN+rVV10 supercell at one k-point, searched from several starting structures in PBEsol, corrected for its size, and set against HSE06's band edges, with the energies of the states that are stable or nearly so from a larger supercell of 114 atoms at four k-points", "program": "VASP 6.6.1 for the supercells and the alignment of the band edges, and our DFT code for the host's permittivities, gap in HSE06 and competing phases, with our own scripts for the search, the relaxations and the size correction", "known_error": "As it's run here, against 10 measured levels of interstitials (all in Si or Ge), this method was 0.08 eV off on average, or 7% of the gap (18% at worst), where guessing mid-gap is 27% off. Any that it didn't find in the gap (2) count as at its edge. That passed our mark. The tests of the method as it's run here weren't blind: the calculation, and our rules for which values count, were refined after results on those cases had been seen, though nothing was fitted to them. Formation energies were checked only for 8 interstitial 3d metals in Si, and were 0.43 eV (16%) from measured ones on average, and mostly too low.", "formation_energies": "They are VASP's, all raised by 0.05 eV, which is our DFT code's difference from it on single points at a charge of −1, each with its own elements. That is because VASP's PAW files here are lighter."}, "values": {"host_band_gap_in_HSE06_eV": 1.19, "stable_charges": [1, -1], "transition_levels": [{"charges": "+1/-1", "above_valence_band_eV": 0.21, "below_conduction_band_eV": 0.98}], "formation_energy_with_fermi_level_at_valence_band_top_eV": {"+1": 1.49, "-1": 1.92}, "formation_energy_with_fermi_level_in_mid_gap_eV": 1.32, "growth_for_these_energies": {"favours_the_defect": "most", "chemical_potentials_from_elements_at_0_K_eV": {"F": -3.18}, "in_equilibrium_with": ["elemental Te", "solid MoF₃ from the Materials Project"]}}, "bader_charges": {"method": "Bader's partition of r²SCAN+rVV10's density in our DFT code, on VASP's structures and spins, in units of e. They are usually much smaller than formal charges.", "by_the_cell's_charge": {"+1": {"guest": -0.73, "nearest_neighbours": [{"element": "Te", "count": 1, "mean_charge": 0.4, "in_the_perfect_crystal": -0.34}]}, "−1": {"guest": -0.81, "nearest_neighbours": [{"element": "Te", "count": 6, "mean_charge": -0.22, "in_the_perfect_crystal": -0.34}]}}}, "second_code": {"method": "Our DFT code repeated the stable states in r²SCAN+rVV10 as single points on VASP's structures and spins, with its own PAW files and its own energies of the elements. It then searched each for a lower electronic state, with the spin free and the atoms held. The structures, the band edges, any change in a larger supercell and any hydrogen-like estimate are taken from the first calculation, so those aren't checked.", "levels_above_valence_band": {"(+1/−1)": {"VASP_eV": 0.21, "dft_eV": 0.23, "difference_as_percent_of_the_gap": 1.3}}, "formation_energy_from_the_elements_in_mid_gap": {"VASP_eV": -1.91, "dft_eV": -1.86, "difference_as_percent": 2.8}, "search_by_charge": {"+1": "It found no state more than 0.05 eV lower.", "−1": "It found no state more than 0.05 eV lower."}}}, "HSE06": {"method": {"name": "HSE06 supercell at one k-point, with the atoms relaxed from where r²SCAN+rVV10 left them after a search in PBEsol, and corrected for its size, with r²SCAN+rVV10's changes of energy in a larger supercell of 114 atoms at four k-points", "program": "Our DFT code, after the semilocal runs in VASP 6.6.1, with our own scripts for the search, the relaxations and the size correction", "known_error": "As it's run here, against 9 measured levels of interstitials (all in Si or Ge), this method was 0.13 eV off on average, or 12% of the gap (28% at worst), where guessing mid-gap is 26% off. Any that it didn't find in the gap (2) count as at its edge. That missed our pass mark, since it lacked over a fifth of the levels. It gave no value for 1 more. The tests of the method as it's run here weren't blind: the calculation, and our rules for which values count, were refined after results on those cases had been seen, though nothing was fitted to them."}, "values": {"host_band_gap_eV": 1.21, "stable_charges": [1, -1], "transition_levels": [{"charges": "+1/-1", "above_valence_band_eV": 0.22, "below_conduction_band_eV": 0.99}]}}, "DD-RSH-CAM": {"method": {"name": "DD-RSH-CAM supercell at one k-point, with the atoms relaxed from where r²SCAN+rVV10 left them after a search in PBEsol, and corrected for its size, with r²SCAN+rVV10's changes of energy in a larger supercell of 114 atoms at four k-points", "program": "Our DFT code, after the semilocal runs in VASP 6.6.1, with our own scripts for the search, the relaxations and the size correction", "known_error": "As it's run here, against 9 measured levels of interstitials (all in Si or Ge), this method was 0.23 eV off on average, or 20% of the gap (54% at worst), and mostly too high, where guessing mid-gap is 26% off. Any that it didn't find in the gap (2) count as at its edge. That missed our pass mark, since it lacked over a fifth of the levels. It gave no value for 1 more. The tests of the method as it's run here weren't blind: the calculation, and our rules for which values count, were refined after results on those cases had been seen, though nothing was fitted to them."}, "values": {"host_band_gap_eV": 1.14, "stable_charges": [1, -1], "transition_levels": [{"charges": "+1/-1", "above_valence_band_eV": 0.25, "below_conduction_band_eV": 0.89}]}}}, "agreement": "The functionals r²SCAN+rVV10, HSE06 and DD-RSH-CAM agree that this defect can turn positive (a donor level) or negative (an acceptor level), and that it is stable at a charge of +1 and −1. A level counts here however deep it is, and needn't dope the crystal. The one level that can be compared is (+1/−1): r²SCAN+rVV10, HSE06 and DD-RSH-CAM put it 18%, 18% and 22% of the way up their gaps, and differ by 4% of the gap. These results aren't independent: the hybrids start from r²SCAN+rVV10's structures and spins, or from each other's, and try no other charge, and r²SCAN+rVV10 takes HSE06's band edges.", "formation_energy_from_the_elements_in_mid_gap": {"about": "The guest comes from its element at 0 K, and any atom that it replaces returns to its own, so no compound limits their chemical potentials. The Fermi level is in the middle of HSE06's gap, and each method has its own lowest charge there. The elements have r²SCAN's structures and magnetic orders in each method, but for weak moments and moves worth under 0.05 eV, and any change that r²SCAN found in a larger supercell is added in each. Unless it's noted otherwise, the r²SCAN and rev-vdW-DF2 values are VASP's, shifted by our DFT code's difference from it on single points in r²SCAN. The HSE06 value comes from the same code and supercells as its levels, with no dispersion forces. The rev-vdW-DF2 value comes from single points in VASP on r²SCAN's structures and spins, at each charge within 0.5 eV of the lowest in r²SCAN. HSE06's and rev-vdW-DF2's formation energies haven't been checked against measurements.", "r²SCAN+rVV10": {"program": "VASP, shifted towards our DFT code", "charge": -1, "energy_eV": -1.86}, "HSE06": {"program": "our DFT code", "charge": -1, "energy_eV": -1.61, "by_charge_with_fermi_level_at_valence_band_top_eV": {"+1": -1.45, "−1": -1.0}}, "rev-vdW-DF2": {"program": "VASP, shifted towards our DFT code", "charge": -1, "energy_eV": -1.95}, "agreement": {"on_the_sign": "they agree", "spread_eV": 0.34, "spread_as_percent_of_the_mean_size": 19}}, "explaining_quantities": {"about": "These are for the first supercell, and the charges that came out stable, except those whose energy is only an estimate. Each functional relaxes from the last one's structure, and stops once it's predicted to gain under 8 meV more (16 in r²SCAN, after its first step), so distances may be a few hundredths of an Å off its own minimum, or still the last one's. One k-point can split bonds that should be equal, by as much as 6% for a soft centre in a narrow gap, and so a splitting of that size doesn't show a real distortion. A guest's move off its site may be false too. Orbitals are Kohn–Sham ones at the supercell's one k-point, which misses the band edges, and count from that functional's own valence-band top with no correction for the cell's charge, so they aren't transition levels. The nearest atoms needn't all be bonded.", "host_band_edges_on_r²SCAN+rVV10's_structure_with_the_mean_potentials_aligned": {"r²SCAN+rVV10": {"valence_band_top_eV": 0.0, "conduction_band_bottom_eV": 0.86}, "HSE06": {"valence_band_top_eV": -0.25, "conduction_band_bottom_eV": 0.94}}, "host_static_permittivity_in_r²SCAN_principal_values": [8.9, 20.4, 20.4], "r²SCAN+rVV10": {"moments_and_shares": "within VASP's atomic spheres", "by_charge": {"+1": {"nearest_atoms_Å": {"Te": [1.97, 2.97, 3.01, 3.07]}, "largest_move_of_a_host_atom_Å": 0.65, "the_cell's_moment_μB": 0, "highest_filled_orbital": {"eV": -0.1, "percent_on_the_guest": 0}, "lowest_empty_orbital": {"eV": 0.77, "percent_on_the_guest": 0}}, "-1": {"no_atom_moved_in_this_functional": true, "nearest_atoms_Å": {"Te": [2.68, 2.7, 2.73, 2.74, 2.75, 2.76]}, "largest_move_of_a_host_atom_Å": 0.05, "the_cell's_moment_μB": 0, "highest_filled_orbital": {"eV": -0.09, "percent_on_the_guest": 2}, "lowest_empty_orbital": {"eV": 1.11, "percent_on_the_guest": 0}}}}, "HSE06": {"moments_and_shares": "Hirshfeld's and Voronoi's, in our DFT code", "by_charge": {"+1": {"nearest_atoms_Å": {"Te": [1.94, 3.01, 3.05, 3.08]}, "largest_move_of_a_host_atom_Å": 0.62, "the_cell's_moment_μB": 0, "highest_filled_orbital": {"eV": -0.11, "percent_on_the_guest": 0}, "lowest_empty_orbital": {"eV": 1.1, "percent_on_the_guest": 0}}, "-1": {"no_atom_moved_in_this_functional": true, "nearest_atoms_Å": {"Te": [2.7, 2.71, 2.75, 2.75, 2.77, 2.77]}, "largest_move_of_a_host_atom_Å": 0.05, "the_cell's_moment_μB": 0, "highest_filled_orbital": {"eV": -0.11, "percent_on_the_guest": 1}, "lowest_empty_orbital": {"eV": 1.47, "percent_on_the_guest": 0}}}}, "DD-RSH-CAM": {"moments_and_shares": "Hirshfeld's and Voronoi's, in our DFT code", "by_charge": {"+1": {"nearest_atoms_Å": {"Te": [1.92, 3.01, 3.05, 3.07]}, "largest_move_of_a_host_atom_Å": 0.61, "the_cell's_moment_μB": 0, "highest_filled_orbital": {"eV": -0.1, "percent_on_the_guest": 0}, "lowest_empty_orbital": {"eV": 1.06, "percent_on_the_guest": 0}}, "-1": {"no_atom_moved_in_this_functional": true, "nearest_atoms_Å": {"Te": [2.69, 2.71, 2.74, 2.75, 2.77, 2.77]}, "largest_move_of_a_host_atom_Å": 0.05, "the_cell's_moment_μB": 0, "highest_filled_orbital": {"eV": -0.1, "percent_on_the_guest": 1}, "lowest_empty_orbital": {"eV": 1.41, "percent_on_the_guest": 0}}}}}, "structure": {"host": {"relaxed_in": "r²SCAN+rVV10", "relaxed_by": "our DFT code", "cell": {"a": 3.542, "c": 14.181}, "sites": [["Mo", "2c", "1/3", "2/3", 0.25], ["Te", "4f", "1/3", "2/3", 0.6235]], "starting_structure": "a measured one from the Crystallography Open Database"}, "defect_in_r²SCAN+rVV10": {"supercell_vectors_Å": [[10.627, 0.0, 0.0], [5.313, 9.203, 0.0], [0.0, 0.0, 14.181]], "the_16_nearest_atoms_from_the_guest_by_charge_Å": {"+1": [["Te", 0.05, -0.07, -1.97], ["Te", 0.05, 1.98, 2.2], ["Te", -1.73, -1.1, 2.2], ["Te", 1.83, -1.1, 2.2], ["Te", -1.73, 3.0, -1.32], ["Te", -3.5, -0.09, -1.33], ["Te", 1.83, 3.0, -1.33], ["Te", -1.73, -3.15, -1.33], ["Te", 3.6, -0.08, -1.32], ["Te", 1.83, -3.16, -1.31], ["Mo", 0.05, 2.24, -3.23], ["Mo", -1.94, -1.23, -3.22], ["Mo", 0.05, -0.08, 3.98], ["Mo", 2.05, -1.24, -3.22], ["Te", -3.48, 1.97, 2.18], ["Te", 3.59, 1.97, 2.19]], "-1": [["Te", 0.02, -2.05, 1.73], ["Te", -1.77, 1.06, 1.74], ["Te", 1.82, 1.06, 1.74], ["Te", -1.79, -1.03, -1.8], ["Te", 0.02, 2.08, -1.8], ["Te", 1.81, -1.02, -1.81], ["Mo", -1.75, -1.0, 3.52], ["Mo", 1.78, -1.0, 3.52], ["Mo", 0.02, 2.06, 3.52], ["Mo", 0.02, -2.02, -3.58], ["Mo", -1.74, 1.03, -3.58], ["Mo", 1.79, 1.04, -3.59], ["Te", -3.52, -2.02, 1.73], ["Te", 3.56, -2.02, 1.73], ["Te", 0.02, -4.08, -1.8], ["Te", -3.53, 2.06, -1.8]]}}}, "notes": {"on all the methods": ["Charges from +1 to −1 were calculated, in a supercell of 54 atoms whose images lie 10.6 Å apart. There, at one mean-value k-point, away from Γ, VASP relaxed 51 defect structures with PBEsol, and then, with r²SCAN+rVV10, the best at each charge that the defect held. A relaxation stops, often at its first step in the second functional, once it is predicted to gain under 4 meV more in the first or 8 meV in the second (16 after its first step), and that gain is counted. One that runs out of steps may have up to 50 meV left. The size correction (after Kumagai and Oba) uses a static permittivity of 9 to 20 by axis. That correction takes the crystal as uniform, and served for the search's comparisons of sites, structures and spins in PBEsol and r²SCAN+rVV10, and for relaxation energies. For the formation energies and levels it was then replaced, in each functional and supercell, by a like correction for a Gaussian charge in a stack of dielectric slabs, one for each layer, with 0.5 Å of vacuum between them and the same overall permittivities. That includes a dipole across the nearest gap between layers, whose size was matched to the far atoms' potentials. None of the tests against measurements used the slabs. Of the structures in PBEsol, 36 began from random places, at charges of +1, 0 and −1, and five of these came to no usable end. Where PBEsol left other forms near the best there, the lowest few were relaxed in r²SCAN+rVV10 too. Last, four in PBEsol began from the best structure of a nearby charge. That stage found no clearly lower state that is counted. Since the first supercell's size can decide between close structures, one more of them, at a charge of −1, was relaxed in r²SCAN+rVV10 in a larger one too. No clearly lower state came of that.", "Each layer's mean position in its plane was held, since in a supercell one defect can make whole layers slide, as it couldn't in a large crystal.", "Only its likeliest places and some random ones were calculated, so a lower one may have been missed.", "A guest that takes a host atom's site, and leaves that atom between the others, can count as this defect too, but the search often misses such forms. The values aren't compared with those of the two as separate defects, which may cost less.", "Only the nearest neighbours are listed, so longer bonds may be left out.", "Every value leaves out spin–orbit coupling, which in r²SCAN+rVV10 hardly changes the host's gap.", "The host was relaxed with its symmetry kept. On a coarser k-mesh that both codes took, VASP's gap with the supercell's PAW files differs from our DFT code's in HSE06 by −0.004 eV (−0.3%), and in DD-RSH-CAM by +0.008 eV (+0.7%).", "DD-RSH-CAM's share of exact exchange comes from the electronic permittivity in r²SCAN, and wasn't made self-consistent. Fitted to the screening in the random-phase approximation on r²SCAN's bands, its inverse range is 1.32 Å⁻¹.", "The search can still miss a lower structure. In 91 settled defects of a random sample, twelve further random starting structures at each charge that they held lowered the least energy at some Fermi level by over 0.1 eV in 11, in r²SCAN's first supercell. The median of those falls was 0.4 eV (17% of the gap), and the largest 1.9 eV. Counting unstable charges too, 27 of 424 states fell by over 0.1 eV. This record's values include no such further random structures.", "To scale any error here, 0.1 eV is 8.4% of this crystal's gap in HSE06. The tests and other runs of ours that the methods' notes cite mostly used earlier builds of the programs."], "on r²SCAN+rVV10": ["Aligned by the mean electrostatic potential, HSE06's valence-band top lies 0.25 eV below r²SCAN+rVV10's, and its conduction-band bottom 0.08 eV above r²SCAN+rVV10's, whose gap is 0.86 eV with the supercell's settings. Unless it is said below, a deep level stays put while those edges move, so its depth changes by that edge's shift.", "With r²SCAN+rVV10, VASP also relaxed the states that are stable or nearly so in a larger supercell, of 114 atoms whose images lie 15.4 Å apart, and corrected them likewise. That changed their energies by +0.10 eV at +1, 0.00 eV at 0 and 0.00 eV at −1. In that cell they and the perfect crystal were last relaxed with four k-points in place of one, which by itself changed their energies by up to 0.01 eV, except that a state with a trapped or a widely spread carrier kept one, and takes that change from a state without it. The results include those changes, while the structures are the first cell's. Any other charge takes the change of the nearest one that was repeated. Counting from the valence-band top, the first cell alone gave (+1/−1) at 0.26 eV.", "The level (+1/−1) takes more than one electron at once (negative U), and there the charge 0 lies 0.14 eV higher by a hydrogen-like estimate.", "At a charge of −1, it has 6 Te at 2.68 to 2.76 Å. At a charge of +1, it has 1 Te at 1.97 Å.", "From its element at 0 K, whatever else that would form, it costs 3.18 eV less.", "F₂ is taken as no richer than at 1000 K and 1 bar, and all else is at 0 K.", "The chemical potentials rest on energies at 0 K in r²SCAN+rVV10, by our DFT code, of the elements, the host and any competing phases, each relaxed within its symmetry and searched for lower magnetic states in small cells. Those phases were picked from lists of known and predicted crystals by earlier calculations and learned potentials' estimates, so one may have been missed. Unmeasured cells that seem to be only the host with a little of the guest weren't counted."], "on HSE06": ["Our DFT code then relaxed the perfect cell and three of the defect's structures in HSE06, on the same lattice but without dispersion forces. The perfect cell's atoms moved by up to 0.02 Å, which gained 0.15 eV, and the defect's structures were given the same moves beforehand. The valence-band top and the gap of 1.21 eV are HSE06's by our DFT code for the crystal's own cell, whose atoms were relaxed likewise, but on a k-mesh and with its symmetry kept. That widened the gap by 0.02 eV.", "At each structure's end our DFT code searched for a lower electronic state, with the net spin free. The atoms were held in that search, so it can miss a state that is lower only once they have moved. For the states that count it found none more than 0.03 eV lower.", "With r²SCAN+rVV10, VASP also relaxed the states that are stable or nearly so in a larger supercell, of 114 atoms whose images lie 15.4 Å apart, and corrected them likewise. That changed their energies by +0.10 eV at +1, 0.00 eV at 0 and 0.00 eV at −1. In that cell they and the perfect crystal were last relaxed with four k-points in place of one, which by itself changed their energies by up to 0.01 eV, except that a state with a trapped or a widely spread carrier kept one, and takes that change from a state without it. HSE06 wasn't run in that cell, and its energies at those charges are given the same changes. Any other charge takes the change of the nearest one that was repeated.", "As the Fermi level rises through the gap, the defect's charge goes from +1 to −1. (+1/−1) lies 0.22 eV above the valence-band top and 0.99 eV below the conduction-band bottom. It takes more than one electron at once (negative U), and there the charge 0 lies 0.14 eV higher.", "Counting from the valence-band top, the study from r²SCAN+rVV10's energies, in HSE06's gap of 1.19 eV on r²SCAN's structure, has (+1/−1) at 0.21 eV.", "At a charge of −1, it has 6 Te at 2.70 to 2.77 Å. At a charge of +1, it has 1 Te at 1.94 Å.", "The defect's own relaxation in HSE06 gained 0.04 eV at +1, 0.00 eV at 0 and 0.00 eV at −1."], "on DD-RSH-CAM": ["Our DFT code then relaxed the perfect cell and three of the defect's structures in DD-RSH-CAM, on the same lattice but without dispersion forces. The perfect cell's atoms moved by up to 0.02 Å, which gained 0.10 eV, and the defect's structures were given the same moves beforehand. The valence-band top and the gap of 1.14 eV are DD-RSH-CAM's by our DFT code for the crystal's own cell, whose atoms were relaxed likewise, but on a k-mesh and with its symmetry kept. That widened the gap by 0.01 eV. DD-RSH-CAM's share of exact exchange falls from 100% at short range to 6% at long range, which is the inverse of the crystal's electronic permittivity, and is half way between at 0.4 Å. Where a band edge is made of d levels whose shell isn't full, DD-RSH-CAM's gap can be far too wide: by 1 to 3 eV in the monoxides from MnO to NiO (Liu et al., 2020, J. Phys.: Condens. Matter 32, 015502). In our tests it is 0.7 eV too wide in TiO₂, whose shell is empty, and in LiCoO₂, whose cobalt has no moment, it is 6.5 eV where HSE06 gives 4.2.", "At each structure's end our DFT code searched for a lower electronic state, with the net spin free. The atoms were held in that search, so it can miss a state that is lower only once they have moved. For the states that count it found none more than 0.03 eV lower.", "With r²SCAN+rVV10, VASP also relaxed the states that are stable or nearly so in a larger supercell, of 114 atoms whose images lie 15.4 Å apart, and corrected them likewise. That changed their energies by +0.10 eV at +1, 0.00 eV at 0 and 0.00 eV at −1. In that cell they and the perfect crystal were last relaxed with four k-points in place of one, which by itself changed their energies by up to 0.01 eV, except that a state with a trapped or a widely spread carrier kept one, and takes that change from a state without it. DD-RSH-CAM wasn't run in that cell, and its energies at those charges are given the same changes. Any other charge takes the change of the nearest one that was repeated.", "As the Fermi level rises through the gap, the defect's charge goes from +1 to −1. (+1/−1) lies 0.25 eV above the valence-band top and 0.89 eV below the conduction-band bottom. It takes more than one electron at once (negative U), and there the charge 0 lies 0.12 eV higher.", "Counting from the valence-band top, the study from r²SCAN+rVV10's energies, in HSE06's gap of 1.2 eV, has (+1/−1) at 0.21 eV. That puts (+1/−1) 0.98 eV below HSE06's conduction-band bottom.", "At a charge of −1, it has 6 Te at 2.69 to 2.77 Å. At a charge of +1, it has 1 Te at 1.92 Å.", "The defect's own relaxation in DD-RSH-CAM gained 0.05 eV at +1, 0.00 eV at 0 and 0.00 eV at −1."]}, "run_times": ["HSE06 single point, with a search for lower states, in our DFT code (54 atoms): 2,891 s on 8 vCPUs (Intel Xeon).", "HSE06 relaxation, with a search for lower states, in our DFT code, 4 runs (54 to 55 atoms): 636 to 3,251 s each on 8 vCPUs (AMD EPYC, Intel Xeon).", "HSE06 band edges of the host in our DFT code, 2 runs (6 atoms): 17 to 19 s each on 16 vCPUs (AMD EPYC, Intel Xeon).", "HSE06 relaxation of the host's own cell in our DFT code (6 atoms): 12 s on 8 vCPUs (AMD EPYC).", "DD-RSH-CAM single point, with a search for lower states, in our DFT code (54 atoms): 1,320 s on 8 vCPUs (AMD EPYC).", "DD-RSH-CAM relaxation, with a search for lower states, in our DFT code, 4 runs (54 to 55 atoms): 913 to 7,039 s each on 8 vCPUs (AMD EPYC, Intel Xeon).", "DD-RSH-CAM band edges of the host in our DFT code, 2 runs (6 atoms): 20 to 57 s each on 16 vCPUs (AMD EPYC, Intel Xeon).", "DD-RSH-CAM relaxation of the host's own cell in our DFT code (6 atoms): 12 s on 8 vCPUs (AMD EPYC).", "HSE06 single point of a reference in our DFT code (2 atoms): 5 s on 8 vCPUs (AMD EPYC).", "r²SCAN+rVV10 single point, with a search for lower states, in our DFT code, 3 runs (54 to 55 atoms): 194 to 358 s each on 8 vCPUs (AMD EPYC, Intel Xeon).", "r²SCAN+rVV10 single point of a reference in our DFT code (2 atoms): 4 s on 8 vCPUs (AMD EPYC)."]}